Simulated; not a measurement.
{"formula": "TiFe2Ni", "space_group": "P4/mmm", "property": "electric field gradients and quadrupole couplings", "method": {"name": "r²SCAN", "program": "our DFT code", "known_error": "In our tests on 74 crystals, none a known magnet or with a U, 83 quadrupole couplings lay typically 10% from the measured ones, but small ones can be far off, and in four salts with nearly degenerate d orbitals Fe's Mössbauer splittings were mostly 1.6 to 3 times too large."}, "notes": ["The gradients are for atoms at rest. Vzz is the tensor's principal value of largest size. A coupling is the size of eQVzz/h, for the isotope's tabulated quadrupole moment Q (Stone, IAEA, INDC(NDS)-0833, 2021).", "The gradient at Ni is less sure than the known error says. In our repeats of gradients over 0.3 × 10²¹ V/m² that passed our other checks, our DFT code's and VASP's sizes differed by over a quarter at 17 of 48 sites of Ni and 12 of 44 of Ir, against 4% of all others.", "The gradients are those of the magnetic state, whose order, uneven filling of the orbitals or slight distortion can give a site a gradient or an asymmetry that the structure's symmetry forbids. Where it makes a site's atoms differ, the largest is given. An NQR line leaves out the hyperfine field of that order, which would split it.", "The remaining notes are on the crystal's structure and ground state.", "r²SCAN puts the magnetic metals Cr, Fe and Co too low in energy beside many of their compounds, so one that has been made can seem unstable, most of all where that element is among its competing phases.", "r²SCAN can give a metal moments that are too large, or that the real one lacks, and can choose the wrong order."], "caution": "Some of these results are doubtful; see the notes after them.", "structure": {"cell": {"a": 3.577, "c": 3.811}, "sites": [["Ti", "1a", 0, 0, 0], ["Fe", "2e", 0, 0.5, 0.5], ["Ni", "1c", 0.5, 0.5, 0]], "relaxed_in": "r²SCAN", "starting_structure": "a calculated one from the Alexandria database"}, "values": {"sites": {"Ti": {"Vzz_1e21_V_per_m2": -0.7, "asymmetry": 0.0, "Vzz_axis": "along c", "isotope": "49Ti", "quadrupole_coupling_size_MHz": 4.19, "highest_NQR_line_MHz": 0.899}, "Fe": {"Vzz_1e21_V_per_m2": -3.0, "asymmetry": 0.49}, "Ni": {"Vzz_1e21_V_per_m2": -2.28, "asymmetry": 0.0, "isotope": "61Ni", "quadrupole_coupling_size_MHz": 8.95, "highest_NQR_line_MHz": 4.47}}}, "ground_state": {"method": "r²SCAN", "program": "our DFT code", "energy_above_hull_meV_per_atom": 116, "magnetic_order": "ferrimagnetic"}, "notes_on_the_results": {"notes": ["At Fe and Ni, a coarser mesh of k-points may change the gradient by up to a quarter, or by 0.04 × 10²¹ V/m² where it is small."]}, "run_times": {"this_property": ["Our DFT code, r²SCAN single point with electric field gradients, 2 runs (4 atoms, spin-polarised): 32 s (7,680 k-points) and 80 s (20,328 k-points) on 16 vCPUs (AMD EPYC)."]}}